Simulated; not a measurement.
{"formula": "LaScMn2Si2C", "space_group": "Cm", "property": "magnetocrystalline anisotropy and orbital moments", "method": {"name": "r²SCAN with spin–orbit coupling, in the projected form, by second variation, summed by tetrahedra, without the spins' canting", "program": "dft", "known_error": "On 20 ferromagnetic metals in our tests, given their measured structures and orders, it had the measured easy direction for 16 and the anisotropy constant within a factor of two for 10, but another order can reverse its sign. r²SCAN has no unique form for spins that can tilt. On 60 random magnets with small cells, in the DFT code but with smearing, older PAW data and coarser k-meshes, the spin–orbit part in its multicollinear form, which we trust less, differed from the projected form's by a median of 21%, and had the other sign for 6."}, "notes": ["These values belong to the calculated collinear order, which may well not be the real one, and another order would have others.", "The anisotropy is for 0 K, and includes the dipolar energy. We haven't tested the orbital moments against measurements.", "The remaining notes are on the crystal's structure and ground state.", "r²SCAN can give a metal moments that are too large, or that the real one lacks, and can choose the wrong order."], "caution": "Some of these results are doubtful; see the notes after them.", "values": {"anisotropy_constant_MJ_per_m3": 0.0015, "anisotropy_energy_meV_per_magnetic_atom": 0.0006, "hard_axis": "[3 0 −4]", "direction_is_clear_of_the_k_point_error": false, "orbital_moments_μB": {"spins along [0.62 0 1]": {"Sc": 0.003, "Mn1": 0.01, "Mn2": 0.003}, "spins along b": {"Sc": 0.0, "Mn1": 0.007, "Mn2": 0.004}}}, "structure": {"cell": {"a": 10.971, "b": 3.922, "c": 7.045, "beta": 129.14}, "sites": [["La", "2a", 0, 0, 0], ["Sc", "2a", 0.1304, 0, 0.5757], ["Mn", "2a", 0.3712, 0, 0.2131], ["Mn", "2a", 0.7756, 0, 0.3845], ["Si", "2a", 0.4296, 0, 0.6056], ["Si", "2a", 0.709, 0, 0.9697], ["C", "2a", 0.5825, 0, 0.3293]], "relaxed_in": "r²SCAN", "starting_structure": "a calculated one from the Open Quantum Materials Database"}, "ground_state": {"method": "r²SCAN", "program": "dft", "energy_above_hull_meV_per_atom": 110, "magnetic_order": "ferrimagnetic"}, "notes_on_the_results": {"notes": ["In the calculated order, spins are opposed in all of the Mn1–Mn2 pairs at 2.83 Å and in all at 3.79 Å. An element's sites are numbered as they come in the structure. The real crystal's pattern can be another.", "Spin–orbit coupling is added to the collinear state by second variation. In r²SCAN the spin moments within atomic spheres are Mn1 2.58, Mn2 −2.53 μB.", "The easiest direction comes out as [0.62 0 1]. Spins along b cost 0.0006 meV per magnetic atom more, and along [3 0 −4], the hardest, 0.0867. The barrier between the first two is K = 0.0015 MJ/m³, to within about 0.0350 from the k-points and how they are summed. K is too near its error, so which direction is easier isn't settled.", "In meV per magnetic atom, the energy along b less that along [0.62 0 1] is made of −0.0193 from spin–orbit coupling in second variation with smearing, +0.0102 from removing the smearing and +0.0096 from the dipolar fields between the atoms (without a sample's shape). Half the change in each element's spin–orbit energy is La +0.0332, Sc +0.0060, Mn −0.0573, Si −0.0042, C +0.0015. That splits what two elements cause together equally between them, and would add up to the first part if second order were exact. The shares leave out what removing the smearing adds, so they are at best a rough guide to which element causes the anisotropy.", "Orbital moments are means over a site's atoms, projected on orthogonalised (Löwdin) atomic orbitals, in second variation, and positive where parallel to the atom's spin.", "The elements' parts nearly cancel, so second variation may be far off a self-consistent result.", "The dipolar part is summed over the spin density of the run without spin–orbit coupling. It leaves out each atom's field on itself, taking an atom to be all the points that lie nearest to it. With touching spheres as the atoms, it would be +0.0017 meV per magnetic atom, in place of +0.0096.", "In its projected form, r²SCAN sees the spin density only along the direction that is being tested, so a tilt of the spins away from that direction has no exchange field. Symmetry lets the spins cant when they lie along some of these directions. The projected form leaves out the energy of that canting, which can exceed the whole anisotropy, and reverse its sign.", "The finest k-mesh has 2,880 points. The directions' energies are summed on it by tetrahedra, which have no smearing but converge more slowly with the k-mesh. The density, the spin and orbital moments and the elements' shares have a Gaussian smearing of 0.1 eV. The PAW data and the cutoff, of 528 eV, are the defaults of the DFT code."]}, "run_times": {"this_property": ["r²SCAN single point (7 atoms, 360 k-points, spin-polarised): 94 s on 4 vCPUs (Intel Xeon).", "NumPy and SciPy, dipolar sum over the spin density: 6 s on 4 vCPUs (Intel Xeon).", "r²SCAN single point with force-theorem magnetic anisotropy, continued from the converged state (7 atoms, 360 k-points, 2,880-point k-mesh for the non-self-consistent bands, spin-polarised): 13 min on 4 vCPUs (Intel Xeon).", "Together these used 59 vCPU-minutes."]}}